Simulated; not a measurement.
{"material": "amorphous Al₀.₉Si₀.₁O₁.₅₅ on 4H-SiC", "family": "amorphous insulators on GaN and silicon carbide", "design": {"channel": "4H-SiC", "host": "Al", "guest": "Si", "share": 0.1, "nitrogen": 0}, "what": "one periodic stack of amorphous Al₀.₉Si₀.₁O₁.₅₅ and 4H-SiC(0001), with two interfaces", "formula": "Al40C120H24O80Si124", "method": "Quenched from the melt with the learned potential PET-MAD, and partly relaxed in r²SCAN with the channel's inner planes held. The barriers use this stack's line-up, HSE06 edges for the channel, and dielectric-dependent PBE0 edges for the vibrating glass. The channel is two mirrored halves, whose backs are capped with hydrogen and face each other across a gap.", "check_against_measurements": {"summary": "Barriers for holes were compared with 18 photoemission values from three groups, mostly of simple oxides on GaN. A change of insulator within one group's values was 0.63 eV off, against 1.03 eV for predicting no change, but among the metal oxides alone it was hardly better than predicting no change. Barriers for electrons failed the same check (1.6 eV off, no better than no change), and oxynitrides, the interface's own dipole and the other properties are unchecked.", "properties": {"barrier for holes": {"bar": "missed, with an error in a change of 0.63 eV, where 0.5 was allowed and predicting no change gives 1.03", "least_change_taken_as_resolved": "0.65 eV"}}, "failed": {"barrier for electrons": "an error in a change of 1.63 eV, against a bar of 0.50 and 1.60 for predicting no change"}}, "known_limit": "Against 12 measured cases on GaN and SiC, ten of this method's conduction edges were within about 0.8 eV, as often high as low. MgO's was about 3 eV too low, and that of an oxide of Al and Ti 1.5 eV too high. So a change in the barrier for electrons between insulators was no better than predicting none.", "caveats": ["By our own rule, a cell is partly crystallised if its cations' strongest Bragg peak is over half a perfect crystal's. Glassy ones have 0.15 to 0.4 of it, and some lie between.", "The hybrid's gaps of these glasses can miss those of real films by about 2 eV either way. Silica's is 9.9 eV against a measured 8.9 (Afanas'ev and Stesmans, 2000), and MgO's barriers on GaN are 2.3 eV for holes and 0.1 for electrons, against a measured 1.2 and 2.8 (Supardan and colleagues, 2019)."], "against_photoemission": "This very pair wasn't compared. In the check's Al₂O₃ on 4H-SiC, the insulator's conduction edge over the channel's valence edge is 0.82 eV below one group's measured value, and the barrier for holes is 0.71 eV above one group's measured value. This design may miss by another amount.", "quench_ps": 13.8, "partly_crystallised": false, "strongest_bragg_peak_of_the_cations": 0.277, "barriers_ev": {"electrons": 2.201, "holes": 2.161}, "r2scan_gap_at_one_k_point_ev": 1.2, "largest_force_left_ev_angstrom": 0.031, "structure_from_learned_potential": {"lattice_angstrom": [[9.228, 5.328, 0.0], [-9.228, 5.328, 0.0], [0.0, 0.0, 44.836]], "sites_fractional": [["Si", 0.9954, 0.5017, 0.6123], ["Si", 0.1699, 0.8353, 0.6104], ["Si", 0.0067, 0.0082, 0.6106], ["Si", 0.1692, 0.335, 0.6106], ["Si", 0.328, 0.6655, 0.6122], ["Si", 0.335, 0.1677, 0.6096], ["Si", 0.4988, 0.5027, 0.6099], ["Si", 0.6729, 0.8368, 0.6119], ["Si", 0.5009, 0.0083, 0.6132], ["Si", 0.6689, 0.3423, 0.6131], ["Si", 0.8318, 0.6673, 0.6101], ["Si", 0.8322, 0.1694, 0.6119], ["C", 0.1649, 0.6669, 0.5973], ["C", 0.3342, 0.0014, 0.5962], ["C", 0.1698, 0.1703, 0.5961], ["C", 0.3326, 0.5033, 0.5968], ["C", 0.5012, 0.8359, 0.6004], ["C", 0.5002, 0.3361, 0.5974], ["C", 0.6664, 0.6695, 0.5967], ["C", 0.8358, 0.0027, 0.5973], ["C", 0.6673, 0.1723, 0.5983], ["C", 0.8339, 0.5032, 0.5963], ["C", 0.0019, 0.837, 0.5983], ["C", 0.0009, 0.3361, 0.5985], ["Si", 0.1661, 0.6663, 0.5551], ["Si", 0.3338, 0.0002, 0.5547], ["Si", 0.167, 0.1672, 0.5544], ["Si", 0.333, 0.5007, 0.5548], ["Si", 0.5002, 0.8338, 0.5562], ["Si", 0.5004, 0.3337, 0.5551], ["Si", 0.6665, 0.6672, 0.5547], ["Si", 0.8334, 0.0002, 0.5551], ["Si", 0.6666, 0.1679, 0.5558], ["Si", 0.8334, 0.5, 0.555], ["Si", 0.0004, 0.834, 0.5553], ["Si", 0.9998, 0.334, 0.5556], ["C", 0.1667, 0.5, 0.5411], ["C", 0.3333, 0.8333, 0.5411], ["C", 0.1667, 1.0, 0.5411], ["C", 0.3333, 0.3333, 0.5411], ["C", 0.5, 0.6667, 0.5411], ["C", 0.5, 0.1667, 0.5411], ["C", 0.6667, 0.5, 0.5411], ["C", 0.8333, 0.8333, 0.5411], ["C", 0.6667, 1.0, 0.5411], ["C", 0.8333, 0.3333, 0.5411], ["C", 0.0, 0.6667, 0.5411], ["C", 0.0, 0.1667, 0.5411], ["Si", 0.1667, 0.5, 0.4989], ["Si", 0.3333, 0.8333, 0.4989], ["Si", 0.1667, 1.0, 0.4989], ["Si", 0.3333, 0.3333, 0.4989], ["Si", 0.5, 0.6667, 0.4989], ["Si", 0.5, 0.1667, 0.4989], ["Si", 0.6667, 0.5, 0.4989], ["Si", 0.8333, 0.8333, 0.4989], ["Si", 0.6667, 1.0, 0.4989], ["Si", 0.8333, 0.3333, 0.4989], ["Si", 0.0, 0.6667, 0.4989], ["Si", 0.0, 0.1667, 0.4989], ["C", 0.1667, 0.6667, 0.4848], ["C", 0.3333, 0.0, 0.4848], ["C", 0.1667, 0.1667, 0.4848], ["C", 0.3333, 0.5, 0.4848], ["C", 0.5, 0.8333, 0.4848], ["C", 0.5, 0.3333, 0.4848], ["C", 0.6667, 0.6667, 0.4848], ["C", 0.8333, 0.0, 0.4848], ["C", 0.6667, 0.1667, 0.4848], ["C", 0.8333, 0.5, 0.4848], ["C", 0.0, 0.8333, 0.4848], ["C", 0.0, 0.3333, 0.4848], ["Si", 0.1667, 0.6667, 0.4427], ["Si", 0.3333, 0.0, 0.4427], ["Si", 0.1667, 0.1667, 0.4427], ["Si", 0.3333, 0.5, 0.4427], ["Si", 0.5, 0.8333, 0.4427], ["Si", 0.5, 0.3333, 0.4427], ["Si", 0.6667, 0.6667, 0.4427], ["Si", 0.8333, 0.0, 0.4427], ["Si", 0.6667, 0.1667, 0.4427], ["Si", 0.8333, 0.5, 0.4427], ["Si", 0.0, 0.8333, 0.4427], ["Si", 0.0, 0.3333, 0.4427], ["C", 1.0, 0.5, 0.4288], ["C", 0.1667, 0.8333, 0.4288], ["C", 0.0, 0.0, 0.4288], ["C", 0.1667, 0.3333, 0.4288], ["C", 0.3333, 0.6667, 0.4288], ["C", 0.3333, 0.1667, 0.4288], ["C", 0.5, 0.5, 0.4288], ["C", 0.6667, 0.8333, 0.4288], ["C", 0.5, 1.0, 0.4288], ["C", 0.6667, 0.3333, 0.4288], ["C", 0.8333, 0.6667, 0.4288], ["C", 0.8333, 0.1667, 0.4288], ["Si", 1.0, 0.5, 0.3866], ["Si", 0.1667, 0.8333, 0.3866], ["Si", 0.0, 0.0, 0.3866], ["Si", 0.1667, 0.3333, 0.3866], ["Si", 0.3333, 0.6667, 0.3866], ["Si", 0.3333, 0.1667, 0.3866], ["Si", 0.5, 0.5, 0.3866], ["Si", 0.6667, 0.8333, 0.3866], ["Si", 0.5, 1.0, 0.3866], ["Si", 0.6667, 0.3333, 0.3866], ["Si", 0.8333, 0.6667, 0.3866], ["Si", 0.8333, 0.1667, 0.3866], ["C", 0.1667, 0.6667, 0.3725], ["C", 0.3333, 0.0, 0.3725], ["C", 0.1667, 0.1667, 0.3725], ["C", 0.3333, 0.5, 0.3725], ["C", 0.5, 0.8333, 0.3725], ["C", 0.5, 0.3333, 0.3725], ["C", 0.6667, 0.6667, 0.3725], ["C", 0.8333, 0.0, 0.3725], ["C", 0.6667, 0.1667, 0.3725], ["C", 0.8333, 0.5, 0.3725], ["C", 0.0, 0.8333, 0.3725], ["C", 0.0, 0.3333, 0.3725], ["H", 0.1667, 0.6667, 0.3486], ["H", 0.3333, 0.0, 0.3486], ["H", 0.1667, 0.1667, 0.3486], ["H", 0.3333, 0.5, 0.3486], ["H", 0.5, 0.8333, 0.3486], ["H", 0.5, 0.3333, 0.3486], ["H", 0.6667, 0.6667, 0.3486], ["H", 0.8333, 0.0, 0.3486], ["H", 0.6667, 0.1667, 0.3486], ["H", 0.8333, 0.5, 0.3486], ["H", 0.0, 0.8333, 0.3486], ["H", 0.0, 0.3333, 0.3486], ["Si", 0.9945, 0.5033, 0.0039], ["Si", 0.1658, 0.8333, 0.008], ["Si", 0.9997, 0.0063, 0.9991], ["Si", 0.1641, 0.3429, 0.999], ["Si", 0.3266, 0.6673, 0.9985], ["Si", 0.3267, 0.1635, 0.9993], ["Si", 0.4955, 0.5015, 0.9988], ["Si", 0.6665, 0.8329, 0.9998], ["Si", 0.5009, 0.0019, 0.9996], ["Si", 0.669, 0.332, 0.0], ["Si", 0.8227, 0.6596, 0.0005], ["Si", 0.8286, 0.1628, 0.0003], ["C", 0.1645, 0.6672, 0.0162], ["C", 0.3327, 0.0002, 0.0145], ["C", 0.1641, 0.1718, 0.0132], ["C", 0.3319, 0.5033, 0.0137], ["C", 0.4973, 0.8325, 0.0125], ["C", 0.4984, 0.3325, 0.0117], ["C", 0.6619, 0.6652, 0.0143], ["C", 0.833, 0.9993, 0.0144], ["C", 0.6653, 0.1665, 0.015], ["C", 0.8278, 0.4996, 0.0159], ["C", 0.9962, 0.8334, 0.0118], ["C", 0.9953, 0.3339, 0.014], ["Si", 0.1672, 0.6667, 0.0578], ["Si", 0.3342, 0.0006, 0.057], ["Si", 0.1661, 0.1685, 0.0557], ["Si", 0.3337, 0.5008, 0.0558], ["Si", 0.4998, 0.8328, 0.0554], ["Si", 0.4997, 0.3335, 0.0553], ["Si", 0.665, 0.6659, 0.0562], ["Si", 0.8334, 0.0002, 0.0562], ["Si", 0.6667, 0.1668, 0.0564], ["Si", 0.8314, 0.4992, 0.0572], ["Si", 0.9986, 0.8335, 0.0565], ["Si", 0.9991, 0.3326, 0.0563], ["C", 0.1667, 0.5, 0.0701], ["C", 0.3333, 0.8333, 0.0701], ["C", 0.1667, 1.0, 0.0701], ["C", 0.3333, 0.3333, 0.0701], ["C", 0.5, 0.6667, 0.0701], ["C", 0.5, 0.1667, 0.0701], ["C", 0.6667, 0.5, 0.0701], ["C", 0.8333, 0.8333, 0.0701], ["C", 0.6667, 1.0, 0.0701], ["C", 0.8333, 0.3333, 0.0701], ["C", 0.0, 0.6667, 0.0701], ["C", 0.0, 0.1667, 0.0701], ["Si", 0.1667, 0.5, 0.1123], ["Si", 0.3333, 0.8333, 0.1123], ["Si", 0.1667, 1.0, 0.1123], ["Si", 0.3333, 0.3333, 0.1123], ["Si", 0.5, 0.6667, 0.1123], ["Si", 0.5, 0.1667, 0.1123], ["Si", 0.6667, 0.5, 0.1123], ["Si", 0.8333, 0.8333, 0.1123], ["Si", 0.6667, 1.0, 0.1123], ["Si", 0.8333, 0.3333, 0.1123], ["Si", 0.0, 0.6667, 0.1123], ["Si", 0.0, 0.1667, 0.1123], ["C", 0.1667, 0.6667, 0.1264], ["C", 0.3333, 0.0, 0.1264], ["C", 0.1667, 0.1667, 0.1264], ["C", 0.3333, 0.5, 0.1264], ["C", 0.5, 0.8333, 0.1264], ["C", 0.5, 0.3333, 0.1264], ["C", 0.6667, 0.6667, 0.1264], ["C", 0.8333, 0.0, 0.1264], ["C", 0.6667, 0.1667, 0.1264], ["C", 0.8333, 0.5, 0.1264], ["C", 0.0, 0.8333, 0.1264], ["C", 0.0, 0.3333, 0.1264], ["Si", 0.1667, 0.6667, 0.1685], ["Si", 0.3333, 0.0, 0.1685], ["Si", 0.1667, 0.1667, 0.1685], ["Si", 0.3333, 0.5, 0.1685], ["Si", 0.5, 0.8333, 0.1685], ["Si", 0.5, 0.3333, 0.1685], ["Si", 0.6667, 0.6667, 0.1685], ["Si", 0.8333, 0.0, 0.1685], ["Si", 0.6667, 0.1667, 0.1685], ["Si", 0.8333, 0.5, 0.1685], ["Si", 0.0, 0.8333, 0.1685], ["Si", 0.0, 0.3333, 0.1685], ["C", 1.0, 0.5, 0.1824], ["C", 0.1667, 0.8333, 0.1824], ["C", 0.0, 0.0, 0.1824], ["C", 0.1667, 0.3333, 0.1824], ["C", 0.3333, 0.6667, 0.1824], ["C", 0.3333, 0.1667, 0.1824], ["C", 0.5, 0.5, 0.1824], ["C", 0.6667, 0.8333, 0.1824], ["C", 0.5, 1.0, 0.1824], ["C", 0.6667, 0.3333, 0.1824], ["C", 0.8333, 0.6667, 0.1824], ["C", 0.8333, 0.1667, 0.1824], ["Si", 1.0, 0.5, 0.2246], ["Si", 0.1667, 0.8333, 0.2246], ["Si", 0.0, 0.0, 0.2246], ["Si", 0.1667, 0.3333, 0.2246], ["Si", 0.3333, 0.6667, 0.2246], ["Si", 0.3333, 0.1667, 0.2246], ["Si", 0.5, 0.5, 0.2246], ["Si", 0.6667, 0.8333, 0.2246], ["Si", 0.5, 1.0, 0.2246], ["Si", 0.6667, 0.3333, 0.2246], ["Si", 0.8333, 0.6667, 0.2246], ["Si", 0.8333, 0.1667, 0.2246], ["C", 0.1667, 0.6667, 0.2387], ["C", 0.3333, 0.0, 0.2387], ["C", 0.1667, 0.1667, 0.2387], ["C", 0.3333, 0.5, 0.2387], ["C", 0.5, 0.8333, 0.2387], ["C", 0.5, 0.3333, 0.2387], ["C", 0.6667, 0.6667, 0.2387], ["C", 0.8333, 0.0, 0.2387], ["C", 0.6667, 0.1667, 0.2387], ["C", 0.8333, 0.5, 0.2387], ["C", 0.0, 0.8333, 0.2387], ["C", 0.0, 0.3333, 0.2387], ["H", 0.1667, 0.6667, 0.2626], ["H", 0.3333, 0.0, 0.2626], ["H", 0.1667, 0.1667, 0.2626], ["H", 0.3333, 0.5, 0.2626], ["H", 0.5, 0.8333, 0.2626], ["H", 0.5, 0.3333, 0.2626], ["H", 0.6667, 0.6667, 0.2626], ["H", 0.8333, 0.0, 0.2626], ["H", 0.6667, 0.1667, 0.2626], ["H", 0.8333, 0.5, 0.2626], ["H", 0.0, 0.8333, 0.2626], ["H", 0.0, 0.3333, 0.2626], ["Al", 0.1245, 0.5095, 0.9438], ["Al", 0.3669, 0.1553, 0.769], ["O", 0.2256, 0.6871, 0.8732], ["O", 0.8294, 0.1517, 0.6477], ["O", 0.4531, 0.6121, 0.7981], ["O", 0.1907, 0.0954, 0.7533], ["O", 0.9472, 0.1277, 0.8346], ["Si", 0.7749, 0.2848, 0.7281], ["O", 0.5125, 0.0242, 0.9643], ["O", 0.1731, 0.366, 0.76], ["Al", 0.5832, 0.9458, 0.8338], ["Al", 0.3417, 0.4381, 0.9309], ["O", 0.5017, 0.5335, 0.9084], ["O", 0.4766, 0.3638, 0.8466], ["O", 0.0092, 0.945, 0.8039], ["O", 0.4444, 0.7974, 0.7485], ["O", 0.7065, 0.3415, 0.753], ["O", 0.2851, 0.656, 0.9638], ["O", 0.678, 0.3728, 0.6483], ["Al", 0.0548, 0.436, 0.7701], ["O", 0.4193, 0.5213, 0.7424], ["Al", 0.7938, 0.7179, 0.7299], ["O", 0.8647, 0.059, 0.909], ["O", 0.3369, 0.0918, 0.8072], ["O", 0.6381, 0.8768, 0.862], ["O", 0.2265, 0.3344, 0.8155], ["Al", 0.6674, 0.1554, 0.9457], ["O", 0.2894, 0.3226, 0.6946], ["O", 0.1452, 0.783, 0.8163], ["Al", 0.8608, 0.1275, 0.7988], ["Al", 0.33, 0.0005, 0.6679], ["O", 0.8129, 0.659, 0.6464], ["O", 0.9826, 0.5107, 0.6487], ["O", 0.3326, 0.8678, 0.6952], ["O", 0.9644, 0.3233, 0.8012], ["O", 0.9616, 0.4643, 0.9182], ["Al", 0.6667, 0.4448, 0.8412], ["O", 0.2359, 0.926, 0.8617], ["O", 0.7664, 0.5519, 0.9139], ["O", 0.9952, 0.5271, 0.9681], ["Al", 0.9059, 0.4458, 0.8803], ["O", 0.412, 0.8459, 0.8143], ["O", 0.2991, 0.1315, 0.9647], ["O", 0.1887, 0.8379, 0.6473], ["O", 0.4329, 0.0831, 0.7432], ["Al", 0.509, 0.6957, 0.728], ["O", 0.7066, 0.8408, 0.6498], ["O", 0.9667, 0.8655, 0.7384], ["Al", 0.6475, 0.6583, 0.6686], ["O", 0.0447, 0.6405, 0.6961], ["O", 0.517, 0.0578, 0.8485], ["O", 0.4155, 0.1657, 0.8908], ["Al", 0.1944, 0.1721, 0.6699], ["O", 0.1932, 0.3331, 0.647], ["O", 0.0197, 0.0363, 0.6478], ["Si", 0.776, 0.4896, 0.7733], ["O", 0.1646, 0.3753, 0.9633], ["Al", 0.8327, 0.6962, 0.8839], ["Al", 0.8214, 0.5166, 0.6699], ["Al", 0.3926, 0.7228, 0.7867], ["O", 0.242, 0.2655, 0.9191], ["O", 0.6837, 0.0227, 0.8027], ["Al", 0.4938, 0.5143, 0.8688], ["O", 0.7678, 0.7869, 0.9136], ["O", 0.9075, 0.0511, 0.6999], ["O", 0.4843, 0.0205, 0.6486], ["Al", 0.8549, 0.019, 0.6638], ["O", 0.4952, 0.5201, 0.6466], ["O", 0.2026, 0.6123, 0.7801], ["Al", 0.2008, 0.7125, 0.6731], ["Si", 0.2224, 0.5398, 0.8779], ["O", 0.9115, 0.8756, 0.8658], ["O", 0.6817, 0.5996, 0.86], ["O", 0.9991, 0.0132, 0.9617], ["O", 0.339, 0.5191, 0.8608], ["O", 0.7312, 0.4508, 0.807], ["Al", 0.7975, 0.0143, 0.7306], ["Al", 0.1206, 0.7414, 0.8543], ["O", 0.7417, 0.6069, 0.7603], ["Al", 0.3298, 0.4962, 0.67], ["Al", 0.5773, 0.1779, 0.8788], ["Al", 0.1148, 0.7169, 0.78], ["O", 0.197, 0.8364, 0.7495], ["O", 0.4943, 0.5116, 0.9618], ["Al", 0.0148, 0.997, 0.7683], ["O", 0.6724, 0.1732, 0.9089], ["O", 0.7026, 0.3333, 0.9631], ["Al", 0.2537, 0.4015, 0.725], ["O", 0.7073, 0.1137, 0.7274], ["O", 0.9546, 0.363, 0.7359], ["Al", 0.0125, 0.4655, 0.701], ["O", 0.1938, 0.1314, 0.8546], ["O", 0.2978, 0.6404, 0.6494], ["O", 0.4164, 0.3243, 0.7846], ["O", 0.7289, 0.3511, 0.8647], ["Al", 0.3502, 0.4452, 0.7811], ["O", 0.4921, 0.6468, 0.69], ["O", 0.697, 0.8172, 0.7308], ["Al", 0.8306, 0.958, 0.9403], ["Al", 0.844, 0.4993, 0.9426], ["Al", 0.0709, 0.3171, 0.8317], ["Al", 0.0156, 0.0067, 0.839], ["Al", 0.3422, 0.9561, 0.8276], ["O", 0.1402, 0.9836, 0.9091], ["Al", 0.3791, 0.9071, 0.7337], ["O", 0.8001, 0.6294, 0.9647], ["O", 0.1914, 0.4928, 0.699], ["O", 0.8112, 0.1406, 0.9641], ["Al", 0.7863, 0.9231, 0.8829], ["Si", 0.2508, 0.0625, 0.8818], ["O", 0.0547, 0.4155, 0.8636], ["Al", 0.1517, 0.9516, 0.7274], ["O", 0.6881, 0.8322, 0.9639], ["O", 0.9021, 0.072, 0.7643], ["O", 0.7437, 0.6156, 0.6965], ["O", 0.322, 0.1513, 0.6464], ["Al", 0.3308, 0.2488, 0.823], ["O", 0.9537, 0.5549, 0.772], ["O", 0.8148, 0.3776, 0.6966], ["O", 0.9491, 0.6294, 0.8692], ["Al", 0.1715, 0.1064, 0.9373], ["O", 0.2071, 0.0299, 0.6921], ["O", 0.235, 0.5141, 0.9137], ["Al", 0.6563, 0.6164, 0.9335]]}, "structure_after_r2scan": {"lattice_angstrom": [[9.228, 5.328, 0.0], [-9.228, 5.328, 0.0], [0.0, 0.0, 44.836]], "sites_fractional": [["Si", 0.9997, 0.5029, 0.6109], ["Si", 0.1693, 0.833, 0.6094], ["Si", 0.0066, 0.0057, 0.6102], ["Si", 0.1701, 0.3328, 0.6104], ["Si", 0.329, 0.6624, 0.6118], ["Si", 0.3348, 0.1645, 0.6097], ["Si", 0.4993, 0.4999, 0.6096], ["Si", 0.6727, 0.8336, 0.6119], ["Si", 0.5001, 0.0045, 0.6133], ["Si", 0.6722, 0.3402, 0.6133], ["Si", 0.8325, 0.6649, 0.6102], ["Si", 0.8325, 0.1662, 0.612], ["C", 0.1677, 0.6665, 0.5964], ["C", 0.3346, 0.9993, 0.596], ["C", 0.1701, 0.1681, 0.5959], ["C", 0.3335, 0.5008, 0.5964], ["C", 0.5017, 0.8335, 0.6004], ["C", 0.5016, 0.3335, 0.5978], ["C", 0.667, 0.6671, 0.5966], ["C", 0.8358, 0.0003, 0.5971], ["C", 0.6676, 0.1693, 0.5985], ["C", 0.8353, 0.5017, 0.5961], ["C", 0.0014, 0.8348, 0.5979], ["C", 0.0012, 0.3342, 0.5985], ["Si", 0.1669, 0.6664, 0.5548], ["Si", 0.3339, 0.9999, 0.5547], ["Si", 0.1671, 0.1668, 0.5545], ["Si", 0.3331, 0.5003, 0.5548], ["Si", 0.5003, 0.8334, 0.5563], ["Si", 0.5006, 0.3331, 0.5554], ["Si", 0.6666, 0.6669, 0.5548], ["Si", 0.8334, 0.9998, 0.5552], ["Si", 0.6666, 0.1674, 0.5561], ["Si", 0.8335, 0.4998, 0.5549], ["Si", 0.0001, 0.8335, 0.5552], ["Si", 0.9998, 0.3335, 0.5557], ["C", 0.1667, 0.5, 0.5411], ["C", 0.3333, 0.8333, 0.5411], ["C", 0.1667, 1.0, 0.5411], ["C", 0.3333, 0.3333, 0.5411], ["C", 0.5, 0.6667, 0.5411], ["C", 0.5, 0.1667, 0.5411], ["C", 0.6667, 0.5, 0.5411], ["C", 0.8333, 0.8333, 0.5411], ["C", 0.6667, 1.0, 0.5411], ["C", 0.8333, 0.3333, 0.5411], ["C", 0.0, 0.6667, 0.5411], ["C", 0.0, 0.1667, 0.5411], ["Si", 0.1667, 0.5, 0.4989], ["Si", 0.3333, 0.8333, 0.4989], ["Si", 0.1667, 1.0, 0.4989], ["Si", 0.3333, 0.3333, 0.4989], ["Si", 0.5, 0.6667, 0.4989], ["Si", 0.5, 0.1667, 0.4989], ["Si", 0.6667, 0.5, 0.4989], ["Si", 0.8333, 0.8333, 0.4989], ["Si", 0.6667, 1.0, 0.4989], ["Si", 0.8333, 0.3333, 0.4989], ["Si", 0.0, 0.6667, 0.4989], ["Si", 0.0, 0.1667, 0.4989], ["C", 0.1667, 0.6667, 0.4848], ["C", 0.3333, 0.0, 0.4848], ["C", 0.1667, 0.1667, 0.4848], ["C", 0.3333, 0.5, 0.4848], ["C", 0.5, 0.8333, 0.4848], ["C", 0.5, 0.3333, 0.4848], ["C", 0.6667, 0.6667, 0.4848], ["C", 0.8333, 0.0, 0.4848], ["C", 0.6667, 0.1667, 0.4848], ["C", 0.8333, 0.5, 0.4848], ["C", 0.0, 0.8333, 0.4848], ["C", 0.0, 0.3333, 0.4848], ["Si", 0.1667, 0.6667, 0.4427], ["Si", 0.3333, 0.0, 0.4427], ["Si", 0.1667, 0.1667, 0.4427], ["Si", 0.3333, 0.5, 0.4427], ["Si", 0.5, 0.8333, 0.4427], ["Si", 0.5, 0.3333, 0.4427], ["Si", 0.6667, 0.6667, 0.4427], ["Si", 0.8333, 0.0, 0.4427], ["Si", 0.6667, 0.1667, 0.4427], ["Si", 0.8333, 0.5, 0.4427], ["Si", 0.0, 0.8333, 0.4427], ["Si", 0.0, 0.3333, 0.4427], ["C", 1.0, 0.5, 0.4288], ["C", 0.1667, 0.8333, 0.4288], ["C", 0.0, 0.0, 0.4288], ["C", 0.1667, 0.3333, 0.4288], ["C", 0.3333, 0.6667, 0.4288], ["C", 0.3333, 0.1667, 0.4288], ["C", 0.5, 0.5, 0.4288], ["C", 0.6667, 0.8333, 0.4288], ["C", 0.5, 1.0, 0.4288], ["C", 0.6667, 0.3333, 0.4288], ["C", 0.8333, 0.6667, 0.4288], ["C", 0.8333, 0.1667, 0.4288], ["Si", 1.0, 0.5, 0.3866], ["Si", 0.1667, 0.8333, 0.3866], ["Si", 0.0, 0.0, 0.3866], ["Si", 0.1667, 0.3333, 0.3866], ["Si", 0.3333, 0.6667, 0.3866], ["Si", 0.3333, 0.1667, 0.3866], ["Si", 0.5, 0.5, 0.3866], ["Si", 0.6667, 0.8333, 0.3866], ["Si", 0.5, 1.0, 0.3866], ["Si", 0.6667, 0.3333, 0.3866], ["Si", 0.8333, 0.6667, 0.3866], ["Si", 0.8333, 0.1667, 0.3866], ["C", 0.1667, 0.6667, 0.3725], ["C", 0.3333, 0.0, 0.3725], ["C", 0.1667, 0.1667, 0.3725], ["C", 0.3333, 0.5, 0.3725], ["C", 0.5, 0.8333, 0.3725], ["C", 0.5, 0.3333, 0.3725], ["C", 0.6667, 0.6667, 0.3725], ["C", 0.8333, 0.0, 0.3725], ["C", 0.6667, 0.1667, 0.3725], ["C", 0.8333, 0.5, 0.3725], ["C", 0.0, 0.8333, 0.3725], ["C", 0.0, 0.3333, 0.3725], ["H", 0.1667, 0.6667, 0.3486], ["H", 0.3333, 0.0, 0.3486], ["H", 0.1667, 0.1667, 0.3486], ["H", 0.3333, 0.5, 0.3486], ["H", 0.5, 0.8333, 0.3486], ["H", 0.5, 0.3333, 0.3486], ["H", 0.6667, 0.6667, 0.3486], ["H", 0.8333, 0.0, 0.3486], ["H", 0.6667, 0.1667, 0.3486], ["H", 0.8333, 0.5, 0.3486], ["H", 0.0, 0.8333, 0.3486], ["H", 0.0, 0.3333, 0.3486], ["Si", 0.9963, 0.502, 0.0036], ["Si", 0.1663, 0.8323, 0.0076], ["Si", 0.9996, 0.0031, 0.9988], ["Si", 0.1656, 0.3398, 0.9991], ["Si", 0.3277, 0.6655, 0.9983], ["Si", 0.3274, 0.162, 0.999], ["Si", 0.4965, 0.4995, 0.9986], ["Si", 0.6678, 0.8328, 0.9992], ["Si", 0.5014, 0.0002, 0.9994], ["Si", 0.6693, 0.3296, 0.9998], ["Si", 0.8233, 0.6569, 0.9998], ["Si", 0.8308, 0.1632, 0.0002], ["C", 0.1655, 0.6667, 0.016], ["C", 0.3333, 0.9992, 0.0144], ["C", 0.1643, 0.1692, 0.0131], ["C", 0.3331, 0.5015, 0.0137], ["C", 0.4982, 0.8311, 0.0124], ["C", 0.4991, 0.331, 0.0116], ["C", 0.663, 0.6643, 0.0138], ["C", 0.8341, 0.9987, 0.0142], ["C", 0.6659, 0.1651, 0.015], ["C", 0.829, 0.4978, 0.0155], ["C", 0.9959, 0.8311, 0.0118], ["C", 0.9976, 0.3334, 0.0141], ["Si", 0.1674, 0.6667, 0.0576], ["Si", 0.3343, 0.0002, 0.0568], ["Si", 0.1659, 0.1679, 0.0555], ["Si", 0.334, 0.5006, 0.0556], ["Si", 0.4999, 0.8324, 0.0552], ["Si", 0.4998, 0.333, 0.0551], ["Si", 0.6652, 0.6656, 0.0558], ["Si", 0.8337, 0.0002, 0.0559], ["Si", 0.6668, 0.1665, 0.0563], ["Si", 0.8314, 0.4987, 0.0568], ["Si", 0.9985, 0.8328, 0.0564], ["Si", 0.9993, 0.3325, 0.0561], ["C", 0.1667, 0.5, 0.0701], ["C", 0.3333, 0.8333, 0.0701], ["C", 0.1667, 1.0, 0.0701], ["C", 0.3333, 0.3333, 0.0701], ["C", 0.5, 0.6667, 0.0701], ["C", 0.5, 0.1667, 0.0701], ["C", 0.6667, 0.5, 0.0701], ["C", 0.8333, 0.8333, 0.0701], ["C", 0.6667, 1.0, 0.0701], ["C", 0.8333, 0.3333, 0.0701], ["C", 0.0, 0.6667, 0.0701], ["C", 0.0, 0.1667, 0.0701], ["Si", 0.1667, 0.5, 0.1123], ["Si", 0.3333, 0.8333, 0.1123], ["Si", 0.1667, 1.0, 0.1123], ["Si", 0.3333, 0.3333, 0.1123], ["Si", 0.5, 0.6667, 0.1123], ["Si", 0.5, 0.1667, 0.1123], ["Si", 0.6667, 0.5, 0.1123], ["Si", 0.8333, 0.8333, 0.1123], ["Si", 0.6667, 1.0, 0.1123], ["Si", 0.8333, 0.3333, 0.1123], ["Si", 0.0, 0.6667, 0.1123], ["Si", 0.0, 0.1667, 0.1123], ["C", 0.1667, 0.6667, 0.1264], ["C", 0.3333, 0.0, 0.1264], ["C", 0.1667, 0.1667, 0.1264], ["C", 0.3333, 0.5, 0.1264], ["C", 0.5, 0.8333, 0.1264], ["C", 0.5, 0.3333, 0.1264], ["C", 0.6667, 0.6667, 0.1264], ["C", 0.8333, 0.0, 0.1264], ["C", 0.6667, 0.1667, 0.1264], ["C", 0.8333, 0.5, 0.1264], ["C", 0.0, 0.8333, 0.1264], ["C", 0.0, 0.3333, 0.1264], ["Si", 0.1667, 0.6667, 0.1685], ["Si", 0.3333, 0.0, 0.1685], ["Si", 0.1667, 0.1667, 0.1685], ["Si", 0.3333, 0.5, 0.1685], ["Si", 0.5, 0.8333, 0.1685], ["Si", 0.5, 0.3333, 0.1685], ["Si", 0.6667, 0.6667, 0.1685], ["Si", 0.8333, 0.0, 0.1685], ["Si", 0.6667, 0.1667, 0.1685], ["Si", 0.8333, 0.5, 0.1685], ["Si", 0.0, 0.8333, 0.1685], ["Si", 0.0, 0.3333, 0.1685], ["C", 1.0, 0.5, 0.1824], ["C", 0.1667, 0.8333, 0.1824], ["C", 0.0, 0.0, 0.1824], ["C", 0.1667, 0.3333, 0.1824], ["C", 0.3333, 0.6667, 0.1824], ["C", 0.3333, 0.1667, 0.1824], ["C", 0.5, 0.5, 0.1824], ["C", 0.6667, 0.8333, 0.1824], ["C", 0.5, 1.0, 0.1824], ["C", 0.6667, 0.3333, 0.1824], ["C", 0.8333, 0.6667, 0.1824], ["C", 0.8333, 0.1667, 0.1824], ["Si", 1.0, 0.5, 0.2246], ["Si", 0.1667, 0.8333, 0.2246], ["Si", 0.0, 0.0, 0.2246], ["Si", 0.1667, 0.3333, 0.2246], ["Si", 0.3333, 0.6667, 0.2246], ["Si", 0.3333, 0.1667, 0.2246], ["Si", 0.5, 0.5, 0.2246], ["Si", 0.6667, 0.8333, 0.2246], ["Si", 0.5, 1.0, 0.2246], ["Si", 0.6667, 0.3333, 0.2246], ["Si", 0.8333, 0.6667, 0.2246], ["Si", 0.8333, 0.1667, 0.2246], ["C", 0.1667, 0.6667, 0.2387], ["C", 0.3333, 0.0, 0.2387], ["C", 0.1667, 0.1667, 0.2387], ["C", 0.3333, 0.5, 0.2387], ["C", 0.5, 0.8333, 0.2387], ["C", 0.5, 0.3333, 0.2387], ["C", 0.6667, 0.6667, 0.2387], ["C", 0.8333, 0.0, 0.2387], ["C", 0.6667, 0.1667, 0.2387], ["C", 0.8333, 0.5, 0.2387], ["C", 0.0, 0.8333, 0.2387], ["C", 0.0, 0.3333, 0.2387], ["H", 0.1667, 0.6667, 0.2626], ["H", 0.3333, 0.0, 0.2626], ["H", 0.1667, 0.1667, 0.2626], ["H", 0.3333, 0.5, 0.2626], ["H", 0.5, 0.8333, 0.2626], ["H", 0.5, 0.3333, 0.2626], ["H", 0.6667, 0.6667, 0.2626], ["H", 0.8333, 0.0, 0.2626], ["H", 0.6667, 0.1667, 0.2626], ["H", 0.8333, 0.5, 0.2626], ["H", 0.0, 0.8333, 0.2626], ["H", 0.0, 0.3333, 0.2626], ["Al", 0.1297, 0.5018, 0.9438], ["Al", 0.3706, 0.1322, 0.7682], ["O", 0.2323, 0.6624, 0.8701], ["O", 0.8297, 0.1458, 0.6477], ["O", 0.4522, 0.5879, 0.7978], ["O", 0.1929, 0.0764, 0.7541], ["O", 0.9518, 0.1016, 0.835], ["Si", 0.7727, 0.2625, 0.7284], ["O", 0.5124, 0.0206, 0.9641], ["O", 0.1765, 0.3483, 0.7598], ["Al", 0.5873, 0.9291, 0.8332], ["Al", 0.3404, 0.4214, 0.9309], ["O", 0.5014, 0.507, 0.908], ["O", 0.4795, 0.3358, 0.8463], ["O", 0.0081, 0.9158, 0.8035], ["O", 0.4413, 0.7739, 0.748], ["O", 0.7024, 0.3202, 0.7527], ["O", 0.2858, 0.6508, 0.9636], ["O", 0.6913, 0.3715, 0.6484], ["Al", 0.0573, 0.4139, 0.7716], ["O", 0.4234, 0.5018, 0.7418], ["Al", 0.7988, 0.7028, 0.7299], ["O", 0.8703, 0.0391, 0.908], ["O", 0.3417, 0.0668, 0.8064], ["O", 0.6458, 0.8582, 0.8603], ["O", 0.2293, 0.305, 0.8147], ["Al", 0.6696, 0.1494, 0.9461], ["O", 0.2877, 0.3134, 0.6939], ["O", 0.1488, 0.7623, 0.8165], ["Al", 0.8664, 0.1086, 0.7997], ["Al", 0.3229, 0.9838, 0.6679], ["O", 0.8137, 0.654, 0.6465], ["O", 0.0009, 0.5269, 0.6473], ["O", 0.3104, 0.8385, 0.6939], ["O", 0.9733, 0.3031, 0.8029], ["O", 0.9653, 0.4495, 0.9184], ["Al", 0.6694, 0.4202, 0.841], ["O", 0.2364, 0.9001, 0.8627], ["O", 0.7678, 0.5331, 0.9136], ["O", 0.9997, 0.5242, 0.9676], ["Al", 0.9068, 0.4187, 0.8806], ["O", 0.4178, 0.8273, 0.8135], ["O", 0.3016, 0.1324, 0.9643], ["O", 0.182, 0.8297, 0.6462], ["O", 0.4166, 0.0522, 0.7397], ["Al", 0.5126, 0.6773, 0.7282], ["O", 0.7067, 0.8346, 0.6496], ["O", 0.9717, 0.851, 0.7374], ["Al", 0.6496, 0.6495, 0.6683], ["O", 0.0223, 0.6187, 0.6958], ["O", 0.5159, 0.0333, 0.8493], ["O", 0.4171, 0.1431, 0.8914], ["Al", 0.1926, 0.1617, 0.6699], ["O", 0.195, 0.3296, 0.6466], ["O", 0.0186, 0.032, 0.6474], ["Si", 0.7765, 0.4684, 0.7731], ["O", 0.1689, 0.3677, 0.963], ["Al", 0.8328, 0.6706, 0.8831], ["Al", 0.8305, 0.5142, 0.6714], ["Al", 0.3923, 0.6993, 0.7866], ["O", 0.237, 0.2513, 0.9175], ["O", 0.6883, 0.0178, 0.8029], ["Al", 0.4921, 0.4828, 0.8687], ["O", 0.7652, 0.7661, 0.9133], ["O", 0.9064, 0.0382, 0.7], ["O", 0.4799, 0.0116, 0.6487], ["Al", 0.8537, 0.0124, 0.6639], ["O", 0.4959, 0.5157, 0.6462], ["O", 0.2029, 0.592, 0.7802], ["Al", 0.1728, 0.6855, 0.6696], ["Si", 0.224, 0.5151, 0.8779], ["O", 0.9142, 0.8497, 0.8656], ["O", 0.6807, 0.5741, 0.8596], ["O", 0.9996, 0.0027, 0.9612], ["O", 0.3337, 0.482, 0.8611], ["O", 0.7311, 0.4277, 0.8067], ["Al", 0.7994, 0.9965, 0.7313], ["Al", 0.1214, 0.7163, 0.8541], ["O", 0.7477, 0.589, 0.7598], ["Al", 0.3297, 0.4904, 0.6696], ["Al", 0.5786, 0.1559, 0.8791], ["Al", 0.1133, 0.6947, 0.7803], ["O", 0.1913, 0.8095, 0.7493], ["O", 0.4945, 0.5042, 0.9614], ["Al", 0.0166, 0.9755, 0.7684], ["O", 0.6782, 0.1589, 0.9092], ["O", 0.7019, 0.3286, 0.9628], ["Al", 0.255, 0.3894, 0.7247], ["O", 0.7048, 0.0914, 0.7278], ["O", 0.9516, 0.34, 0.7376], ["Al", 0.011, 0.454, 0.705], ["O", 0.1974, 0.1049, 0.8542], ["O", 0.295, 0.6311, 0.6486], ["O", 0.4226, 0.3016, 0.7838], ["O", 0.7314, 0.3265, 0.8643], ["Al", 0.3541, 0.4212, 0.7806], ["O", 0.4929, 0.6371, 0.6899], ["O", 0.7, 0.8, 0.7315], ["Al", 0.8322, 0.9336, 0.9386], ["Al", 0.8484, 0.4881, 0.9426], ["Al", 0.0793, 0.2913, 0.833], ["Al", 0.0197, 0.9797, 0.8385], ["Al", 0.3424, 0.9307, 0.8278], ["O", 0.144, 0.9668, 0.9102], ["Al", 0.3682, 0.8741, 0.732], ["O", 0.8005, 0.6225, 0.9639], ["O", 0.1886, 0.4837, 0.7001], ["O", 0.8174, 0.1482, 0.9643], ["Al", 0.7916, 0.9039, 0.8817], ["Si", 0.2527, 0.0387, 0.8822], ["O", 0.0556, 0.3884, 0.8648], ["Al", 0.1606, 0.9387, 0.7273], ["O", 0.6891, 0.8334, 0.9635], ["O", 0.9045, 0.0518, 0.765], ["O", 0.7423, 0.6024, 0.6964], ["O", 0.3184, 0.1417, 0.6461], ["Al", 0.3361, 0.2232, 0.822], ["O", 0.9536, 0.5309, 0.7724], ["O", 0.817, 0.3573, 0.6971], ["O", 0.9499, 0.6027, 0.8689], ["Al", 0.1711, 0.0954, 0.9369], ["O", 0.204, 0.0189, 0.6919], ["O", 0.2423, 0.506, 0.914], ["Al", 0.6551, 0.5944, 0.9329]]}, "definitions": "The barrier for holes is the channel's valence edge less the insulator's, and that for electrons is the insulator's conduction edge less the channel's. By our own rule, the glass's valence edge passes over one filled level for every 20 anions, which in oxides usually puts it 0.2 to 0.7 eV under the highest, and with nitrogen can put it further. Its conduction edge passes over up to as many empty levels that are spread over fewer than ten atoms.", "run_times": ["r²SCAN and HSE06 on the channel's crystal (8 atoms): 8 s on 16 vCPUs (Intel Xeon).", "melt, quench and vibrations of the glass with PET-MAD, 6 runs (125 atoms): 2,697 to 4,099 s each on 4 vCPUs (AMD EPYC).", "r²SCAN relaxation of the glass in the DFT code, 6 runs (125 atoms): 99 to 333 s each on 16 vCPUs (AMD EPYC, Intel Xeon).", "levels of the glass in the DFT code, once with HSE06 and twice with dielectric-dependent PBE0, 6 runs (125 atoms): 133 to 356 s each on 16 vCPUs (AMD EPYC, Intel Xeon).", "melt and quench of the insulator on the channel with PET-MAD, 10 runs (292 atoms): 737 to 6,252 s each on 16 vCPUs (AMD EPYC, Intel Xeon).", "r²SCAN relaxation of the stack in the DFT code, 10 runs (388 atoms): 120 to 407 s each on 16 vCPUs (AMD EPYC, Intel Xeon)."]}